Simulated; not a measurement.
{"formula": "Cu4Au3Ga4", "space_group": "P1", "property": "orbital make-up of the electronic states", "method": {"name": "r²SCAN, with Löwdin's projections of the states", "program": "our DFT code", "known_error": "In our tests on 61 crystals, our DFT code and VASP agreed within 0.05 eV on a centre and 1 point on a share nine times in ten, but another choice of orbitals often changes a share by 10 to 60% of itself, and typically moves a centre by 0.1 eV, or by 0.3 for an early metal's d and 0.7 for a metal's p."}, "notes": ["Our DFT code projects the states on free atoms' orbitals, made orthogonal by Löwdin's method, and our own script averages over energy, so counts and shares are approximate.", "A shell's centre is the mean energy of the middle 80% of its filled states, over all its element's atoms, and its marks are the means around their 10% and 90% points. Its count includes its share of the bonds, so a formally empty shell has one too.", "Energies are from the Fermi level, and states are counted down to −12 eV, or −17 for Ga 4s and Ga 4p. A shell may have gaps between its marks, so its centre is a mean and needn't be a level. Weight in a distant band can pull a mark far out, and the centre too.", "Densities of states are of both spins, and are converged to about 5%, except beside narrow peaks and in dips. Those at the Fermi level are averaged over about 0.1 eV, so beside a steep edge they take in its tail.", "The rest of the states lies in shells that aren't named, such as most elements' outer s, or in no orbital, as between the atoms. Most metals' empty p shells aren't projected on, so their neighbours' counts and shares take in part of that weight.", "These states are calculated without spin–orbit coupling, which would split Au 5d.", "The remaining notes are on the crystal's structure and ground state.", "The crystal's structure is within 0.1 Å of space group Imm2."], "structure": {"cell": {"a": 3.007, "b": 4.283, "c": 13.071, "alpha": 99.57, "beta": 96.4, "gamma": 89.95}, "sites": [["Cu", "1a", 0, 0, 0], ["Cu", "1a", 0.1227, 0.6214, 0.245], ["Cu", "1a", 0.3561, 0.3588, 0.7185], ["Cu", "1a", 0.7079, 0.7087, 0.4187], ["Au", "1a", 0.1829, 0.1831, 0.3677], ["Au", "1a", 0.537, 0.5354, 0.0701], ["Au", "1a", 0.8176, 0.822, 0.6452], ["Ga", "1a", 0.4124, 0.9139, 0.8286], ["Ga", "1a", 0.5966, 0.0966, 0.1923], ["Ga", "1a", 0.7659, 0.2671, 0.5367], ["Ga", "1a", 0.9438, 0.4443, 0.8889]], "relaxed_in": "r²SCAN", "starting_structure": "a calculated one from the Alexandria database"}, "values": {"filled_shells": {"Cu 3d": {"electrons_per_atom": 9.8, "centre_eV": -3.04, "lower_mark_eV": -4.5, "upper_mark_eV": -2.1}, "Au 5d": {"electrons_per_atom": 9.6, "centre_eV": -5.26, "lower_mark_eV": -6.7, "upper_mark_eV": -2.9}, "Ga 4s": {"electrons_per_atom": 1.3, "centre_eV": -6.65, "lower_mark_eV": -10.4, "upper_mark_eV": -1.2}, "Ga 4p": {"electrons_per_atom": 2.4, "centre_eV": -4.35, "lower_mark_eV": -8.7, "upper_mark_eV": -0.7}}, "states_at_the_fermi_level_per_eV_per_atom": 0.27, "mean_states_per_eV_per_atom_in_ranges_from_the_fermi_level": {"−1.5 to 0 eV": 0.34, "−0.3 to 0 eV": 0.3, "0 to 0.3 eV": 0.25, "0 to 1.5 eV": 0.26}, "shares_at_the_fermi_level_percent": {"Ga 4p": 39, "Cu 3d": 13, "Ga 4s": 13, "Au 5d": 9, "the rest": 26}, "states_at_the_fermi_level_per_eV_per_atom_of_its_element": {"Cu 3d": 0.099, "Au 5d": 0.088, "Ga 4s": 0.098, "Ga 4p": 0.3}}, "ground_state": {"method": "r²SCAN", "program": "our DFT code", "energy_above_hull_meV_per_atom": 110, "magnetic_order": "none"}, "notes_on_the_results": {"notes": ["Within 1.5 eV of the Fermi level the density of states, per eV and atom and averaged over about 0.1 eV, is highest (0.38) at −1.20 eV. Within 1.5 eV of the Fermi level it is lowest (0.21) at the upper end of that range."]}, "run_times": {"this_property": ["Our DFT code, r²SCAN single point with density of states (11 atoms, 324 k-points, 1,760-point k-mesh for the density of states): 4.4 min on 16 vCPUs (Intel Xeon)."]}}